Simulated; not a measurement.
{"material": "amorphous In₉₀W₁₀ oxide", "nominal_atomic_percent": {"In": 33.96, "O": 62.26, "W": 3.77}, "how_its_cells_were_made": "The learned potential PET-MAD-S 1.6 cooled 6 melts of about 100 atoms (starting temperature 3000 to 3800 K) at 66 to 84 K/ps, with its pressure corrected to DFT's, to 45% of their starting temperature, and then to 300 K in a few ps. VASP, in r²SCAN+rVV10 without spin, then relaxed each glass's atoms and volume at 0 K. Springs kept the hot anions from pairing. So fast a quench leaves more disorder than a real glass has, and the composition may really crystallise or unmix.", "cell": "Number 2 of 6. One cell's values scatter about the glass's.", "atoms_in_the_cell": {"In": 34, "O": 63, "W": 4}, "structure": {"method": "A learned potential's quench, last relaxed in r²SCAN+rVV10 by our DFT code.", "cubic_cell_side_angstrom": 11.07, "positions_angstrom": {"In": [[10.82, 0.32, 6.03], [3.07, 6.07, 5.03], [9.27, 2.28, 10.59], [0.98, 5.07, 10.74], [0.44, 3.11, 8.17], [8.71, 10.59, 8.95], [6.42, 6.3, 5.83], [6.61, 4.1, 9.4], [3.59, 5.61, 8.27], [5.5, 0.25, 9.17], [1.09, 2.33, 1.26], [9.82, 1.91, 3.49], [1.5, 9.67, 3.92], [3.47, 2.69, 9.92], [4.77, 0.68, 4.09], [0.85, 0.08, 9.57], [7.24, 0.65, 1.51], [7.28, 4.06, 3.16], [11.05, 8.03, 9.92], [7.56, 11.05, 5.89], [1.45, 8.66, 7.18], [8.57, 5.82, 0.65], [4.31, 8.26, 2.89], [4.04, 4.52, 1.88], [8.51, 3.39, 6.28], [9.23, 6.08, 8.23], [2.78, 1.02, 7.11], [3.42, 0.15, 1.38], [3.43, 8.42, 10.3], [2.04, 2.88, 4.34], [5.33, 2.99, 6.34], [9.56, 8.22, 5.89], [1.73, 7.31, 1.83], [10.48, 10.44, 1.39]], "O": [[4.8, 7.48, 4.95], [4.18, 10.02, 7.89], [10.24, 9.88, 10.36], [8.26, 9.29, 4.55], [6.32, 1.51, 5.19], [5.59, 10.02, 5.42], [5.63, 9.24, 10.01], [7.06, 5.98, 8.59], [3.0, 7.26, 6.96], [10.04, 6.2, 10.23], [10.17, 6.8, 4.17], [1.08, 5.08, 4.76], [8.41, 6.62, 6.4], [1.89, 1.8, 8.95], [0.07, 3.25, 10.58], [10.74, 7.6, 7.85], [2.57, 3.79, 0.5], [6.87, 6.91, 11.03], [7.89, 2.11, 2.82], [2.35, 7.66, 3.8], [1.75, 9.16, 9.3], [9.8, 4.15, 7.74], [4.21, 0.88, 10.62], [6.2, 8.95, 2.32], [10.14, 1.22, 8.93], [4.47, 1.87, 8.03], [8.52, 10.21, 2.12], [1.64, 7.02, 10.8], [7.63, 0.82, 10.52], [1.18, 10.79, 7.44], [3.61, 1.85, 5.39], [0.36, 3.2, 3.05], [0.52, 8.97, 2.18], [3.31, 9.11, 1.09], [7.25, 6.91, 3.75], [3.74, 6.56, 1.75], [3.46, 10.26, 3.37], [7.01, 11.03, 7.89], [4.57, 7.0, 9.45], [6.02, 4.29, 1.6], [9.6, 4.02, 4.6], [4.63, 4.31, 9.63], [8.06, 8.46, 9.07], [8.18, 4.02, 10.65], [1.79, 4.69, 8.76], [9.29, 10.14, 6.91], [5.83, 7.93, 7.35], [9.12, 1.49, 5.54], [0.28, 9.13, 5.5], [0.21, 0.38, 3.94], [2.93, 9.54, 5.75], [5.35, 0.69, 2.13], [3.53, 4.36, 3.91], [2.75, 1.85, 2.55], [6.84, 4.31, 5.18], [1.39, 0.34, 0.51], [1.03, 2.23, 6.26], [10.09, 1.42, 1.31], [8.87, 7.68, 1.69], [9.08, 4.84, 2.36], [7.01, 3.07, 7.67], [0.46, 5.61, 1.95], [4.56, 5.01, 6.51]], "W": [[10.68, 5.21, 3.62], [4.54, 8.96, 6.43], [7.8, 8.42, 2.93], [6.48, 7.67, 9.47]]}}, "density": {"method": "The volume that VASP's r²SCAN+rVV10 gave after the learned potential's quench.", "known_error": "It was 4% from the measured density (root mean square) in 45 oxide glasses and dense films.", "g_per_cm3": 6.91}, "thermal_conductivity": {"method": "Calculated by the harmonic theory of Allen and Feldman, in r²SCAN+rVV10 without spin, by our plane-wave PAW DFT code. That relaxed the cell's atoms again at its volume, to 0.003 eV/Å, and found its force constants by perturbation theory, at 500 eV and Γ. They were interpolated to 4×4×4 wavevectors, with the long-ranged forces of the Born charges. A mode's diffusivity sums its couplings to the others by the heat flux, and we gave that sum's delta function a Gaussian's standard deviation of 0.97 meV, which is four spacings of the lower half of the modes. The modes have Bose–Einstein statistics, and the structure is frozen at every temperature. Anharmonicity, the long free paths of sound waves, any electrons' heat and a film's interfaces are left out.", "known_error": "It usually reads low, and it failed its check on films. For about 55 bulk oxide glasses at room temperature, it gave a median 0.8 of the measured value, and 0.65 to 1.1 for eight in ten. About a quarter of those were measured as diffusivities, which we multiplied by our own heat capacities. For 19 oxide and nitride films the median was 0.8 too, but that range was 0.5 to 1.6, and it predicted the changes between one laboratory's films no better than assuming none. In–Zn and In–Ga–Zn oxides read 0.45 to 0.75, and no oxide of Hf or Zr could be checked. Other temperatures are nearly unchecked, and the cold values can be much lower still, as Si₃N₄'s was at 100 K.", "cautions": ["Some of these results are doubtful; see the notes after them."], "at_300_k_w_per_m_k": 0.737, "along_x_y_and_z_at_300_k_w_per_m_k": [0.782, 0.73, 0.698], "by_temperature_w_per_m_k": {"100 K": 0.435, "150 K": 0.558, "200 K": 0.641, "250 K": 0.698, "300 K": 0.737, "400 K": 0.784, "500 K": 0.809, "600 K": 0.824}, "notes_on_the_results": {"cautions": ["In this cell, some interpolated modes away from Γ are imaginary, and are left out."]}}, "dielectric_response": {"method": "Perturbation theory in r²SCAN+rVV10 by our DFT code, on a shifted 2×2×2 mesh, with the ions' part from the harmonic modes at Γ. One soft mode can dominate that part in a cell.", "known_error": "These weren't themselves checked against measurements. In 356 oxide cells both constants were a median 2% above those of a method in VASP, whose static constant erred by about 25% against measured oxides. That one was 1.6 to 1.8 times too high for five of nine films with much La or Zr, and only 0.4 to 0.6 of the four highest measured constants, those of Nb₂O₅, SrTa₂O₆, LaLuO₃ and a bismuth borate.", "electronic_dielectric_constant": 4.45, "static_dielectric_constant": 17.8, "mean_born_charges_e": {"In": 3.32, "O": -2.18, "W": 6.07}}, "run_times": ["r²SCAN+rVV10 relaxation, perturbation theory with a field and Allen–Feldman sums in our DFT code (101 atoms): 702 s on 16 vCPUs (AMD EPYC)."]}